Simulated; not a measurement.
{"formula": "BaYSi2", "space_group": "Cmcm", "property": "magnetic moments under pressure", "method": {"name": "r²SCAN, from cells of slightly less and more volume with the shape and atoms relaxed, at 0 K", "program": "dft", "known_error": "In our tests of r²SCAN on three strongly magnetic metals, the net moment's fall with pressure was within 12% of the measured one in two of them, but three times too small in YFe₂, and in 29 crystals whose d ln m/d ln V was 1 or more, another meta-GGA found no magnetic order in half, and typically differed by a factor of two in the rest."}, "caution": "The crystal's structure or ground state is in some doubt; see the notes after the results.", "values": {"log_moment_slope_with_log_volume": 0.61, "hydrostatic_bulk_modulus_GPa": 50.9}, "structure": {"cell": {"a": 4.429, "b": 15.108, "c": 6.483}, "sites": [["Ba", "4c", 0, 0.2228, 0.25], ["Y", "4c", 0, 0.9574, 0.25], ["Si", "8f", 0, 0.4249, 0.5632]], "relaxed_in": "r²SCAN", "starting_structure": "a guess, made by putting other elements into another crystal's structure, and relaxing or resizing it with learned potentials"}, "ground_state": {"method": "r²SCAN", "program": "dft", "energy_above_hull_meV_per_atom": 42, "magnetic_order": "antiferromagnetic"}, "notes_on_the_results": {"notes": ["With 2% less and more volume (steps of 0.02 in ln V), and the shape and atoms relaxed, in the same magnetic order, the pressure changes by +1.07 and −0.97 GPa, which is a bulk modulus of 50.9 GPa. Each 1% of volume changes a by 0.29%, b by 0.43% and c by 0.28%.", "The integral of the spin density's size, which is 0.17 μB per atom, changes by −1.27% when squeezed and by +1.18% when stretched, so d ln m/d ln V is 0.61.", "The remaining notes are on the crystal's structure and ground state.", "Only some starts reach its moments, and DFT often gives such a metal moments that the real one lacks, so this one's may not be real."]}, "run_times": {"this_property": ["r²SCAN relaxation in a fixed cell, 9 runs (16 atoms, 240 k-points, spin-polarised): from 47 s (1 step) to 3.8 min (4 steps) on 16 vCPUs, summing to 17 min."]}}